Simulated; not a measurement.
{"formula": "Sc3Ta2NbC6", "space_group": "C2/m", "property": "Bader charges", "method": {"name": "r²SCAN, with Bader's analysis of the density", "program": "our DFT code", "known_error": "In our tests on over 100 crystals, our DFT code's and VASP's mean charges of an element differed by 0.01 e in the median, and by about 0.3 e at most, in perchlorates, where our DFT code's match a calculation with all the electrons."}, "notes": ["A Bader charge is not an oxidation state: in a salt it's usually smaller, and in an alloy it also counts how the atoms share the space.", "Our own script averages the atoms' charges, and gives any maximum of the density on a bond between two like atoms of a non-metal or metalloid to those atoms.", "Electrons between the atoms, as in an electride, count as an atom's unless the density has a maximum there.", "The values leave out spin–orbit coupling."], "structure": {"cell": {"a": 5.536, "b": 9.59, "c": 5.612, "beta": 109.24}, "sites": [["Sc", "2a", 0, 0, 0], ["Sc", "4g", 0, 0.3337, 0], ["Ta", "4h", 0, 0.1667, 0.5], ["Nb", "2d", 0, 0.5, 0.5], ["C", "4i", 0.2435, 0, 0.7345], ["C", "8j", 0.2455, 0.3327, 0.7344]], "relaxed_in": "r²SCAN", "starting_structure": "a calculated one from the Alexandria database"}, "values": {"mean_charges_e": {"Sc": 1.73, "Ta": 2.1, "Nb": 1.96, "C": -1.89}, "mean_basin_volumes_Å3": {"Sc": 8.9, "Ta": 10.9, "Nb": 10.8, "C": 13.5}}, "ground_state": {"method": "r²SCAN", "program": "our DFT code", "energy_above_hull_meV_per_atom": 1, "magnetic_order": "none"}, "run_times": {"this_property": ["Our DFT code, r²SCAN single point with Bader charges (12 atoms, 648 k-points): 17 s on 16 vCPUs (Intel Xeon)."]}}